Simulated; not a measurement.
{"formula": "MgCN2", "space_group": "R-3m", "property": "Seebeck coefficient against doping and temperature", "of": {"carriers": "holes"}, "method": {"name": "Boltzmann equation at a constant relaxation time, on HSE06's bands with spin–orbit coupling, as our own script fitted them to its levels and r²SCAN's", "program": "The DFT code and BoltzTraP2 26.3.1", "known_error": "In our only tests with gaps over 1 eV in r²SCAN, on three oxides and TiCoSb, whose gaps reach 2.2 eV, it fell short of all 14 measured coefficients, typically by a third."}, "notes": ["BoltzTraP2 interpolated the bands from 303 k-points that symmetry leaves distinct, and misses further points near the edges by about 1 meV.", "Each mass is that of one parabolic band with as many holes and the same conductivity or Seebeck coefficient.", "The values without an axis are for grains of all orientations side by side.", "While one sign of carrier conducts, the coefficient depends on how the relaxation time changes with energy, and not on its length. The second set of values has scattering in proportion to the density of states, which in doped crystals missed measurements by more, nearly always falling short, and sometimes had the wrong sign.", "Doping only moves the Fermi level in the static crystal's bands, which is crude at 10²¹ per cm³. Phonon drag and polarons are left out, and whether the crystal can be so doped or so heated isn't calculated.", "The remaining notes are on the crystal's structure and ground state.", "The gap in r²SCAN is typically 20 to 30% too narrow, by our tests."], "caution": "Some of these results are doubtful; see the notes after them.", "structure": {"cell": {"a": 3.264, "c": 14.125}, "sites": [["Mg", "3a", 0, 0, 0], ["C", "3b", 0, 0, 0.5], ["N", "6c", 0, 0, 0.4134]], "relaxed_in": "r²SCAN", "starting_structure": "a calculated one from the Materials Project"}, "values": {"net_doping_per_cm3": [1e+18, 1e+19, 1e+20, 1e+21], "seebeck_coefficient_microvolt_per_K": {"300 K": [641, 443, 250, 89], "600 K": [731, 533, 336, 155], "900 K": [786, 588, 390, 202]}, "seebeck_coefficient_with_scattering_by_density_of_states_microvolt_per_K": {"300 K": [580, 384, 200, 60], "600 K": [678, 480, 285, 112], "900 K": [731, 532, 336, 151]}, "seebeck_coefficient_by_axis_microvolt_per_K": {"a": {"300 K": [642, 444, 250, 89], "600 K": [731, 533, 336, 154], "900 K": [786, 588, 391, 202]}, "c": {"300 K": [640, 442, 249, 88], "600 K": [731, 533, 336, 155], "900 K": [786, 588, 390, 202]}}, "conductivity_over_relaxation_time_1e18_per_ohm_m_s": {"300 K": [0.018, 0.18, 1.8, 18], "600 K": [0.018, 0.18, 1.8, 18], "900 K": [0.018, 0.18, 1.8, 17]}, "conductivity_over_relaxation_time_by_axis_1e18_per_ohm_m_s": {"a": {"300 K": [0.017, 0.17, 1.7, 17], "600 K": [0.017, 0.17, 1.7, 17], "900 K": [0.017, 0.17, 1.7, 16]}, "c": {"300 K": [0.02, 0.2, 2.0, 20], "600 K": [0.02, 0.2, 2.0, 20], "900 K": [0.02, 0.2, 2.0, 19]}}, "fermi_level_below_the_valence_band_top_eV": {"300 K": [-0.12, -0.06, 0.01, 0.12], "600 K": [-0.3, -0.18, -0.06, 0.1], "900 K": [-0.51, -0.33, -0.15, 0.06]}, "conductivity_mass_in_electron_masses": {"300 K": [1.5, 1.5, 1.5, 1.5], "600 K": [1.6, 1.6, 1.6, 1.6], "900 K": [1.6, 1.6, 1.6, 1.6]}, "seebeck_mass_in_electron_masses": {"300 K": [3.1, 3.1, 3.1, 3.1], "600 K": [3.2, 3.2, 3.2, 3.2], "900 K": [3.2, 3.2, 3.2, 3.3]}, "highest_power_factor_over_relaxation_time_1e10_W_per_m_K2_s": {"300 K": 15, "600 K": 43, "900 K": 71}, "doping_at_that_power_factor_per_cm3": {"300 K": 5e+20, "600 K": 1e+21, "900 K": 1e+21}, "seebeck_coefficient_at_that_power_factor_microvolt_per_K": {"300 K": 134, "600 K": 155, "900 K": 202}, "gap_of_these_bands_eV": 5.08}, "ground_state": {"method": "r²SCAN", "program": "dft", "energy_above_hull_meV_per_atom": 0, "magnetic_order": "none"}, "notes_on_the_results": {"notes": ["The bands are r²SCAN's, corrected by a fit to HSE06's own levels at 64 k-points. Near the edges the fit misses a point that is left out of it by about 2 meV, on average.", "The bands have a gap of 5.08 eV, against a gap of 4.29 eV in r²SCAN with spin–orbit coupling.", "Within 0.3 eV of their top, the valence bands have maxima at the zone-boundary point k = (0, 0, 1.5) (one valley, shared by 2 bands). Here k is in the reciprocal axes of the conventional cell. Valleys with a barrier of under 15 meV between them count as one.", "The highest power factor is sought among the dopings of 10¹⁷ to 10²¹ per cm³ that give the coefficient the carriers' own sign, and leave the Fermi level within 0.5 eV of the gap. At 600 and 900 K it is still rising at one of those limits.", "The remaining notes are on the crystal's structure and ground state.", "Learned potentials relaxed some other structures of this formula and put them higher, and DFT didn't calculate them, so one may still be lower."]}, "run_times": {"this_property": ["r²SCAN+SOC single point with band energies, 4 runs (4 atoms, 196 k-points): from 8 s (bands at 16 k-points) to 21 s (bands at 179 k-points) on 4 vCPUs, summing to 55 s.", "Gaussian-process model of a hybrid's correction to the bands, 3 runs: 1 s each on 4 vCPUs (Intel Xeon), summing to 3 s.", "HSE06+SOC single point with band energies, 2 runs (4 atoms, 108 k-points, light settings): 44 s (bands at 20 k-points) and 59 s (bands at 28 k-points) on 16 vCPUs (AMD EPYC).", "BoltzTraP2, band interpolation and Boltzmann transport (4 atoms, 3 bands, 303 irreducible k-points): 7 s on 4 vCPUs (Intel Xeon).", "BoltzTraP2, band interpolation and search for valleys (4 atoms, 3 bands, 303 irreducible k-points): 6 s on 4 vCPUs (Intel Xeon).", "Together these used 32 vCPU-minutes."]}}